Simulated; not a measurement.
{"formula": "HoH3", "space_group": "P-3c1", "property": "optical response and colour of a metal", "method": {"name": "r²SCAN", "program": "our DFT code", "known_error": "In our tests on 21 metals, its reflectance near 633 nm missed the measured one by 4 percentage points in the median, but by 19 to 28 in copper, TiN and AuAl₂, and in an earlier test by 38 in VN."}, "notes": ["The spectrum is that of independent particles, without local fields or spin–orbit coupling. The free electrons' damping isn't calculated, but taken as 0.1 eV. The transitions between bands are smeared by 0.1 eV, and their lifetimes, which would smooth peaks and dips, are left out.", "A reflectance is a flat surface's at normal incidence, and the colour is that of its mirror reflection in daylight. They and ε are means over polarisations. The film is free-standing and has that mean ε, and the sunlight is AM1.5G. The sphere is far smaller than the wavelength, and a value for a range is a mean over photon energy.", "The 4f electrons of Ho are held in the core, so every transition from or to them is missing.", "The remaining notes are on the crystal's structure and ground state.", "Ho is calculated as trivalent, with its 4f electrons held in the core, so their moment and levels are left out. Its PAW file is pslibrary's, regenerated with an added f projector that was set by agreement with VASP."], "caution": "Some of these results are doubtful; see the notes after them.", "structure": {"cell": {"a": 6.264, "c": 6.54}, "sites": [["Ho", "6f", 0.3373, 0, 0.25], ["H", "2a", 0, 0, 0.25], ["H", "4d", "1/3", "2/3", 0.1877], ["H", "12g", 0.0317, 0.3526, 0.9092]], "relaxed_in": "r²SCAN", "starting_structure": "a measured one, of the deuterated compound, from the Crystallography Open Database"}, "values": {"unscreened_plasma_energy_of_free_electrons_eV": null, "polarisation_of_plasmon_and_onset": "none, as they are those of the mean ε", "lowest_plasmon_eV": null, "interband_onset_eV": 2.08, "reflectance_percent": {"450 nm": 29, "550 nm": 26, "633 nm": 25, "650 nm": 24}, "permittivity_at_633_nm": {"ε1": 8.9, "ε2": 0.34}, "interband_ε2": {"0.5 eV": 0.0, "0.75 eV": 0.0, "1 eV": 0.0, "1.25 eV": 0.0, "1.5 eV": 0.01, "2 eV": 0.57, "3 eV": 7.7, "5 eV": 6.4}, "colour_CIELAB": {"L*": 58, "a*": 1, "b*": -5, "C*": 5}, "sunlight_absorbed_by_an_opaque_piece_percent": 76, "daylight_through_a_10_nm_film_percent": 74, "width_of_hyperbolic_range_eV": 0.0, "absorption_of_a_small_sphere_in_water_um2_per_um3": {"400 to 700 nm": 3.6, "700 to 1350 nm": 0.01}, "mean_interband_ε2_from_800_to_2500_nm": 0.0}, "ground_state": {"method": "r²SCAN", "program": "our DFT code", "energy_above_hull_meV_per_atom": 0, "magnetic_order_without_4f_moments": "none"}, "notes_on_the_results": {"notes": ["In this method it is a semimetal, whose few free carriers depend on how the Fermi level is smeared. Their plasma energy comes out about 0.3 eV, which is too rough to count as a value, and the plasmon gets none either.", "Up to 8 eV, the mean ε₂ of the transitions between bands has local peaks of 7.2 at 3.0 eV and 7.3 at 4.4 eV. It first reaches 1 at 2.08 eV.", "At 633 nm, depending on the polarisation, it reflects 24% across c and 27% along c, a contrast of 3 points.", "The absorption of a small sphere of it in water has no strong, clear peak between 0.5 and 5 eV, but rises to 39 μm² per μm³ by 5 eV. The sphere's plasmon needs ε₁ near −3.5 and a small ε₂.", "The remaining notes are on the crystal's structure and ground state.", "The ground state's bands, in r²SCAN, touch or overlap only slightly, and that functional can close a real gap."]}, "run_times": {"this_property": ["Our DFT code, r²SCAN single point with independent-particle optics (24 atoms, 336 k-points, 107 empty bands): 10 min on 16 vCPUs (AMD EPYC)."]}}